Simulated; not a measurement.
{"formula": "PdSe", "space_group": "P4_2/mbc", "property": "point defect", "of": {"defect": "Mn on Pd's site", "site": ["Pd", "8h", 0.2314, 0.3578, 0]}, "method": {"name": "HSE06 supercell at one k-point, with the atoms held where r²SCAN left them after a search in PBEsol, and corrected for its size", "program": "VASP 6.6.1, with our DFT code for the band gap and the permittivities, and pydefect 0.10.1 for the correction", "known_error": "Twelve levels of V to Ni in five semiconductors, none an oxide or halide, lay 0.2 eV too near the valence band on average and up to 0.75."}, "notes": ["Charges from +3 to +1 were calculated, in a supercell of 96 atoms whose images lie 13.7 Å apart. There, at one mean-value k-point, away from Γ, VASP relaxed 19 defect structures with PBEsol, and then, with r²SCAN, the best at each charge that the defect held. A relaxation stops, often at its first step in the second functional, once it is predicted to gain under 4 meV more in the first or 8 meV in the second, and that gain is counted. One that runs out of steps may have up to 50 meV left. The size correction (after Kumagai and Oba) uses a static permittivity of 20 to 21 by axis, from our DFT code's perturbation theory with r²SCAN. That functional gives this crystal a direct gap of only 0.50 eV, so the permittivity is a rough one, from a coarse k-mesh that avoids the points of high symmetry. Of three sites it is on the one that is lowest at a charge of +3, by 0.51 and 0.78 eV in PBEsol. Its other charges were started only there, and on another site its levels may differ."], "caution": "Some of these results are doubtful; see the notes after them.", "values": {"stable_charges": null, "transition_levels": null}, "structure": {"cell": {"a": 11.688, "c": 7.057}, "sites": [["Pd", "8g", 0.1128, 0.6128, 0.25], ["Pd", "8h", 0.0448, 0.1303, 0], ["Pd", "8h", 0.2314, 0.3578, 0], ["Se", "8g", 0.4036, 0.9036, 0.25], ["Se", "16i", 0.1103, 0.823, 0.2245]], "relaxed_in": "r²SCAN", "starting_structure": "a measured one from the Crystallography Open Database"}, "ground_state": {"method": "r²SCAN", "program": "our DFT code", "energy_above_hull_meV_per_atom": 0, "magnetic_order": "none"}, "notes_on_the_results": {"notes": ["VASP then ran HSE06 on two of the defect's structures and on the perfect cell, with the atoms held. Those are the states that were stable in r²SCAN or might become so, with any other spin that lay lowest in PBEsol but that neither of the two could hold, and the hybrid hasn't tested any other charge. The valence-band top is the perfect cell's highest level, moved by r²SCAN's step from its k-point to the true top, and the gap of 0.9 eV is HSE06's by our DFT code.", "Its levels in HSE06 aren't settled, since the defect held none of its charges.", "Counting from the valence-band top, the study from r²SCAN's energies, in the same gap, has (+1/0) not settled.", "These further numbers aren't settled. A state at a charge of +1 isn't counted, since some of the charge is in a band. HSE06 has only that state, and so no level.", "Another form of this crystal is 1 meV per atom lower, so this one may be unstable to a distortion that this supercell can't hold.", "The remaining notes are on the crystal's structure and ground state.", "In r²SCAN, a gap as narrow as this crystal's is often half the real one, or less."]}, "run_times": {"this_property": ["Our DFT code, r²SCAN single point (48 atoms, 12 k-points): 3.4 min on 4 vCPUs (AMD EPYC 7R43).", "Our DFT code, HSE06 single point with band energies (48 atoms, 4 k-points, bands at 6 k-points): 9.0 min on 32 vCPUs (AMD EPYC).", "Our DFT code, HSE06 single point (48 atoms, 4 k-points): 3.1 min on 32 vCPUs (AMD EPYC).", "Our DFT code, r²SCAN single point with band energies (48 atoms, 36 k-points, bands at 4 k-points): 2.7 min on 4 vCPUs (Intel Xeon Platinum 8259CL).", "Our DFT code, r²SCAN DFPT permittivity and Born charges with their ground state (48 atoms, 8 k-points): 33 min on 16 vCPUs (AMD EPYC).", "Our DFT code, r²SCAN DFPT Γ-point phonons with their ground state (48 atoms, 8 k-points): 13 min on one H100 GPU.", "pydefect, finite-size charge corrections, 23 runs: 2 to 3 s each on 4 vCPUs (AMD EPYC), summing to 50 s.", "Its runs, timed or not, include those on the perfect crystal, and the semilocal search for the defect's structures."]}}